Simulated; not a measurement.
{"subject": "GaAs with Y on 3.12% of the Ga sites (6.9×10²⁰ cm⁻³)", "series": ["Dopants on 3.12% of the Ga sites of GaAs (6.9×10²⁰ cm⁻³)", "Y on Ga in GaAs"], "host": {"name": "GaAs", "space_group": "F-43m", "conventional_vectors_ang": {"a": [5.668, 0.0, 0.0], "b": [0.0, 5.668, 0.0], "c": [0.0, 0.0, 5.668]}, "about": "Its lattice was relaxed beforehand in our DFT code, with r²SCAN.", "conduction_edge_at": "Γ", "valence_edge_at": "Γ"}, "cell": {"about": "One neutral dopant in a periodic cell with the undoped lattice, so the dopants form an ordered array, all of them substitutional, with no pairs, clusters or compensating defects. It doesn't show whether so much can be dissolved, or how much of it would be active in a real sample. In particular, one neutral dopant can't form a negative DX centre by taking another's electron.", "formula": "Ga31As32Y", "nearest_dopants_apart_ang": 11.3, "vectors_ang": [[11.336, 0.0, 0.0], [0.0, 11.336, 0.0], [0.0, 0.0, 11.336]]}, "structure": {"method": "r²SCAN in VASP 6.6.1 (our patched build), on a k-mesh of 3×3×3, through Γ, with our own optimiser. PBEsol first relaxed 6 starts with no symmetry in a cell of 64 atoms: the dopant on its site, with its neighbours moved out or in, with a bond broken in either of two ways, and shaken. r²SCAN then relaxed the lowest few there, each with the symmetry that it nearly had, and the best once more with no symmetry and a bond stretched. A form with less symmetry is taken only if it's lower by about 0.03 eV. In r²SCAN, a dopant whose valence differs from the replaced atom's began with a moment, and unless one is given lost it, or was lower without it. A hybrid's own relaxation, which wasn't run, might trap a carrier that this leaves free.", "site": "Ga site, beside 4 As", "point_group": "-43m", "keeps_the_site's_symmetry": true, "dopant's_move_ang": 0.0, "bonds_ang": ["As 2.706", "As 2.706", "As 2.706", "As 2.706"], "the_replaced_atom's_bonds_ang": ["As 2.454", "As 2.454", "As 2.454", "As 2.454"], "atoms_near_the_dopant_ang": ["Y 0.000 0.000 0.000", "As -1.562 1.562 -1.562", "As -1.562 -1.562 1.562", "As 1.562 1.562 1.562", "As 1.562 -1.562 -1.562", "Ga 0.007 2.880 2.880", "Ga -0.007 2.880 -2.880", "Ga -0.007 -2.880 2.880", "Ga 0.007 -2.880 -2.880", "Ga 2.880 0.007 2.880", "Ga 2.880 -0.007 -2.880", "Ga 2.880 2.880 0.007", "Ga 2.880 -2.880 -0.007", "Ga -2.880 -0.007 2.880", "Ga -2.880 0.007 -2.880", "Ga -2.880 2.880 -0.007", "Ga -2.880 -2.880 0.007"]}, "lattice_strain": {"method": "r²SCAN in VASP 6.6.1 (our patched build): the doped cell's stress, less the undoped cell's and corrected for the plane waves' cutoff and the forces left on its atoms, over the host's stiffness. This is the strain that would free the cell, to first order, averaged over the dopant's orientations. It includes the free carriers' own effect. The bands below are at the undoped lattice, and the gap's further change is the undoped host's under this strain, in r²SCAN.", "known_error": "Against measured lattices, for 17 dopants in Si, Ge, diamond, GaAs, GaSb and two oxides, the median error in the strain over the dopants' density was 0.25 Å³, or 9%, with every sign right, which passed our check. In those oxides, Nb's in SrTiO₃ was 1% too large, and Sn's in In₂O₃ 37% too small. It has no layered host.", "mean_linear_strain_percent": 0.501, "linear_strain_over_the_dopants'_density_ang3": 7.3, "gap's_further_change_eV": -0.12}, "bands": {"method": "Each method is a self-consistent run in VASP 6.6.1 (our patched build) on the structure above, with a Gaussian smearing of 0.08 eV and no spin–orbit coupling. Our own script unfolds its orbitals by projecting them on the host's Bloch states. A doped cell's band edge is where most of the weight of the host's edge state has gone, so the dopant's own states may lie in the gap beyond it. Where the dopant splits degenerate states, an edge or valley is the mean of those that fold onto one k-point of the cell. Changes are from the same cell with no dopant, and an edge's own shift is against the mean potential at the cores of the host's atoms beyond the dopant's neighbours. A share on an atom is that of the weight within all the atoms' spheres. Carriers count as free where over half of their orbital (or 35%, if that gives a whole number of them) lies on the host's few states nearest the edge, or nearly all on its nearest dozen, and the edge itself holds some. Two filled orbitals that share one such state evenly count as one. The plane waves reach 430 eV, with the PAW files As_GW, Ga_d_GW and Y_sv. The array folds host states near the conduction edge onto each other, and the dopant's self-consistent potential mixes them. The scattering potential is the root-mean-square matrix element between those that first become nearly level, about 0.42 eV from the edge and 0.96 Å⁻¹ apart, times the cell's volume. Where a second band is nearly level at the same wavevector, the mean includes the element with it too, which may be zero by symmetry. In the Born approximation the rate of scattering between them goes as its square. It isn't a mobility, and says nothing of scattering between other states. It's left out where the dopant mixes them strongly with further levels. Levels are from the doped cell's valence edge, and their ranges are over the k-points that were run. The dopant's own are the states with over a quarter of their weight on it, within the energies that were looked at.", "known_error": "For 11 isovalent dopants in tetrahedral hosts and In₂O₃, HSE06's change of gap, with the lattice free, always had the measured sign, and a median error of 0.02 eV, or 18% (15 to 34% in the meta-GGAs). It missed our check on the differences between one host's dopants. In our tests on F in ZnO and Al in Si, a cutoff of 620 eV with finer grids moved the meta-GGAs' change of gap, Fermi level and mass by at most 1%. For Al in 54 atoms of Si, a finer k-mesh moved HSE06's by 3%, 1% and under 1%. The array's shape matters. For 147 dopants in two shapes of cell, scaled to one concentration, r²SCAN's change of gap differed by a median of 0.012 eV (28% of it), and for one in ten by over 0.04 eV, or more than its own size. ", "HSE06, a screened hybrid": {"k_mesh": "2×2×2, shifted off Γ", "spin": "It was run without spin.", "outcome": "It gives no free carriers.", "undoped_gap_eV": 1.304, "gap_change_eV": 0.084, "conduction_edge": {"shift_eV": 0.023, "weight_kept_percent": 91, "on_the_dopant_percent": 0.1}, "valence_edge": {"shift_eV": -0.061, "weight_kept_percent": 97, "on_the_dopant_percent": 3.1}, "gap_between_the_cell's_filled_and_empty_bands_at_the_k_points_run_eV": 1.388, "next_valleys": [{"band": "conduction", "at": "L", "from_the_edge_when_undoped_eV": 0.411, "change_eV": 0.005}], "conduction_band_at_the_level_that_one_electron_for_each_dopant_would_reach": {"slope_over_the_undoped_band's": 0.96, "at_each_pair_of_k_points": [0.98, 0.96, 0.95, 0.95], "with_only_the_seven_nearest_put_down_to_the_array": 0.95, "with_the_array's_own_slowing": 0.92, "weight_kept_percent": 90, "on_the_dopant_percent": 1.5, "mostly_in_its_shell": "d", "on_the_replaced_atom_when_undoped_percent": 1.9}, "dopant's_own_levels": [{"shell": "d", "lies": "in the conduction band", "filled_percent": 0, "on_the_dopant_percent": 27}], "energies_looked_at_eV": [-1.1, 3.3]}, "r²SCAN, a meta-GGA": {"k_mesh": "6×6×6, shifted off Γ", "spin": "It was run without spin.", "outcome": "It gives no free carriers.", "gap_change_eV": 0.084, "conduction_edge": {"shift_eV": 0.027, "weight_kept_percent": 90, "on_the_dopant_percent": 0.1}, "valence_edge": {"shift_eV": -0.057, "weight_kept_percent": 97, "on_the_dopant_percent": 3.5}, "gap_between_the_cell's_filled_and_empty_bands_at_the_k_points_run_eV": 1.01, "next_valleys": [{"band": "conduction", "at": "L", "from_the_edge_when_undoped_eV": 0.409, "change_eV": 0.006}], "conduction_band_at_the_level_that_one_electron_for_each_dopant_would_reach": {"slope_over_the_undoped_band's": 0.96, "at_each_pair_of_k_points": [0.97, 0.96, 0.95, 0.95], "with_only_the_seven_nearest_put_down_to_the_array": 0.95, "with_the_array's_own_slowing": 0.92, "weight_kept_percent": 90, "on_the_dopant_percent": 1.4, "mostly_in_its_shell": "d", "on_the_replaced_atom_when_undoped_percent": 1.9}, "dopant's_own_levels": [{"shell": "d", "lies": "in the conduction band", "mean_eV": 2.27, "range_eV": [2.03, 2.55], "filled_percent": 0, "on_the_dopant_percent": 33}], "energies_looked_at_eV": [-1.2, 2.7]}, "TASK, a meta-GGA made for band gaps": {"k_mesh": "6×6×6, shifted off Γ", "spin": "It was run without spin.", "outcome": "It gives no free carriers.", "gap_change_eV": 0.067, "conduction_edge": {"shift_eV": 0.012, "weight_kept_percent": 89, "on_the_dopant_percent": 0.1}, "valence_edge": {"shift_eV": -0.055, "weight_kept_percent": 98, "on_the_dopant_percent": 3.1}, "gap_between_the_cell's_filled_and_empty_bands_at_the_k_points_run_eV": 1.616, "next_valleys": [{"band": "conduction", "at": "L", "from_the_edge_when_undoped_eV": 0.337, "change_eV": 0.015}], "conduction_band_at_the_level_that_one_electron_for_each_dopant_would_reach": {"slope_over_the_undoped_band's": 0.97, "at_each_pair_of_k_points": [0.99, 0.97, 0.96, 0.96], "with_only_the_seven_nearest_put_down_to_the_array": 0.96, "with_the_array's_own_slowing": 0.93, "weight_kept_percent": 90, "on_the_dopant_percent": 1.1, "mostly_in_its_shell": "d", "on_the_replaced_atom_when_undoped_percent": 1.9}, "scattering_potential_for_electrons_eV_ang3": 55.0}, "LAK, a meta-GGA made for gaps and bonding": {"k_mesh": "6×6×6, shifted off Γ", "spin": "It was run without spin.", "outcome": "It gives no free carriers.", "gap_change_eV": 0.068, "conduction_edge": {"shift_eV": 0.012, "weight_kept_percent": 89, "on_the_dopant_percent": 0.1}, "valence_edge": {"shift_eV": -0.056, "weight_kept_percent": 97, "on_the_dopant_percent": 3.5}, "gap_between_the_cell's_filled_and_empty_bands_at_the_k_points_run_eV": 1.482, "next_valleys": [{"band": "conduction", "at": "L", "from_the_edge_when_undoped_eV": 0.269, "change_eV": 0.011}], "conduction_band_at_the_level_that_one_electron_for_each_dopant_would_reach": {"slope_over_the_undoped_band's": 0.95, "at_each_pair_of_k_points": [0.98, 0.96, 0.94, 0.94], "with_only_the_seven_nearest_put_down_to_the_array": 0.94, "with_the_array's_own_slowing": 0.91, "weight_kept_percent": 89, "on_the_dopant_percent": 2.0, "mostly_in_its_shell": "d", "on_the_replaced_atom_when_undoped_percent": 1.9}, "dopant's_own_levels": [{"shell": "d", "lies": "in the conduction band", "mean_eV": 2.41, "range_eV": [2.17, 2.76], "filled_percent": 0, "on_the_dopant_percent": 36}], "energies_looked_at_eV": [-1.2, 3.0]}}, "run_times": ["PBEsol relaxation of a doped cell in VASP, 6 runs (64 atoms): 262 to 502 s each on 8 vCPUs (AMD EPYC, Intel Xeon).", "r²SCAN relaxation of a doped cell in VASP, 3 runs (64 atoms): 591 to 4,304 s each on 32 vCPUs (AMD EPYC).", "r²SCAN stress of the doped cell in VASP (64 atoms): 1,392 s on 32 vCPUs (AMD EPYC).", "r²SCAN stress of the undoped cell in VASP (64 atoms): 769 s on 32 vCPUs (AMD EPYC).", "r²SCAN bands of the doped cell in VASP (64 atoms): 1,334 s on 32 vCPUs (AMD EPYC).", "r²SCAN bands of the undoped cell in VASP (64 atoms): 1,124 s on 32 vCPUs (AMD EPYC).", "TASK bands of the doped cell in VASP (64 atoms): 1,715 s on 32 vCPUs (Intel Xeon).", "TASK bands of the undoped cell in VASP (64 atoms): 997 s on 32 vCPUs (AMD EPYC).", "LAK bands of the doped cell in VASP (64 atoms): 967 s on 32 vCPUs (AMD EPYC).", "LAK bands of the undoped cell in VASP (64 atoms): 998 s on 32 vCPUs (AMD EPYC).", "HSE06 bands of the doped cell in VASP (64 atoms): 7,460 s on 32 vCPUs (AMD EPYC).", "HSE06 bands of the undoped cell in VASP (64 atoms): 5,250 s on 32 vCPUs (Intel Xeon)."]}